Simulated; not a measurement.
{"formula": "TbAl3Cl12", "space_group": "P3_112", "property": "band gap under pressure", "method": {"name": "r²SCAN+rVV10, from cells of slightly less and more volume with the shape and atoms relaxed, at 0 K", "program": "our DFT code", "known_error": "In our tests of r²SCAN on nine mostly stiff crystals without moments, the gap's dE/d ln V was on average 1.0 eV from the measured one and its dE/dP 7 meV per GPa, though a soft crystal's error per GPa can be many times that; none of those tests used our PAW files with 4f in the core."}, "notes": ["Its molecules, chains or layers are only weakly bound to one another, so the modulus, and any slope per GPa, is rough.", "With 4f held in the core, the band edges are those of the other electrons, and the real crystal may have a 4f level between them.", "The remaining notes are on the crystal's structure and ground state.", "Tb is calculated as trivalent, with its 4f electrons held in the core, so their moment and levels are left out. Its PAW file is pslibrary's, regenerated with an added f projector that was set by agreement with VASP.", "The gap in r²SCAN+rVV10 is usually too narrow, but the 4f levels that are left out, above all Pr's and Tb's, can really lie inside a wide gap, and make the real one narrower still."], "caution": "Some of these results are doubtful; see the notes after them.", "values": {"gap_slope_with_pressure_meV_per_GPa": -26.0, "gap_slope_with_log_volume_eV": 0.22, "least_direct_gap_slope_with_log_volume_eV": 0.22, "hydrostatic_bulk_modulus_GPa": 8.4}, "structure": {"cell": {"a": 10.34, "c": 15.33}, "sites": [["Tb", "3a", 0.1691, 0.8309, "1/3"], ["Al", "3b", 0.9281, 0.0719, "5/6"], ["Al", "6c", 0.0299, 0.4423, 0.2654], ["Cl", "6c", 0.0097, 0.1754, 0.5145], ["Cl", "6c", 0.0207, 0.4787, 0.6087], ["Cl", "6c", 0.1577, 0.3384, 0.2845], ["Cl", "6c", 0.1611, 0.504, 0.8044], ["Cl", "6c", 0.2805, 0.1306, 0.3852], ["Cl", "6c", 0.5006, 0.1814, 0.8755]], "relaxed_in": "r²SCAN+rVV10", "starting_structure": "a calculated one from the Materials Project"}, "ground_state": {"method": "r²SCAN+rVV10", "program": "our DFT code", "energy_above_hull_meV_per_atom": 39, "band_gap_eV": 4.67, "magnetic_order_without_4f_moments": "none"}, "notes_on_the_results": {"notes": ["With 2% less and more volume (steps of 0.02 in ln V), and the shape and atoms relaxed, the pressure changes by +0.18 and −0.15 GPa, which is a bulk modulus of 8.4 GPa. Each 1% of volume changes a by 0.31% and c by 0.38%.", "The r²SCAN+rVV10 gap changes by −5 meV when squeezed and by +4 meV when stretched, so dE/d ln V is 0.22 eV and dE/dP is −26.0 meV per GPa.", "The gap stays direct, so the least direct gap has nearly the same slope.", "A slope of under 1 eV in the volume is within the method's error, so even its sign is unsure."]}, "run_times": {"this_property": ["Our DFT code, r²SCAN+rVV10 relaxation in a fixed cell, 5 runs (48 atoms, 48 k-points): from 29 s (1 step) to 90 s (6 steps) on 16 vCPUs (AMD EPYC), summing to 4.9 min.", "Our DFT code, r²SCAN+rVV10 single point with band energies, 3 runs (48 atoms, 12 k-points, bands at 12 k-points): 18 to 31 s each on 16 vCPUs (AMD EPYC), summing to 77 s.", "Together these used 99 vCPU-minutes."]}}